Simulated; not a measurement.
{"film": "amorphous In–Ga oxide (In:Ga = 1:2)", "defect": "one H in an oxygen vacancy", "method": "Plane-wave PAW DFT in VASP 6.6.1, with the potentials In_d, Ga_d_GW, Zn, O and H, at 450 eV, in a periodic amorphous cell of about 72 metal atoms, made self-consistent at the one k-point (¼, ¼, ¼). Each run begins with a rough one in PBEsol, which in a charged cell gives a BRMIX warning, as it starts from neutral atoms. Every run is a single point at a structure that r²SCAN relaxed in our DFT code, in a cell that a learned potential had quenched. A defect's structure is a minimum from a search about one site. It needn't be the lowest there, nor its charge the stable one. The cell has one defect for about 100 O, and a uniform background cancels any charge. Its O are matched to the perfect film's by the least movement, which also names any vacant site, and a distance from the defect is from the nearest of that site and its H. r²SCAN and LAK are meta-GGAs, and HSE06 is a screened hybrid. A quadrupole coupling, as NMR sees it, is C_Q = eQV_zz/h, where V_zz is the largest principal value in size of the electric field gradient at the nucleus, with the atoms at rest and no spin. η is that tensor's asymmetry, from 0 to 1, and near 1 the sign of C_Q means little. Q is 2.85783 for ²H, −25.58 for ¹⁷O, 772 for ¹¹⁵In, 107 for ⁷¹Ga and 122 for ⁶⁷Zn, in mb (Pyykkö, Mol. Phys. 116, 1328, 2018), the last good to 8%. The cores are frozen, so their polarisation is left out. The atoms described are any H, any hydroxyl's O, the nearest metal to any H on metal and, where electrons are trapped, the nearby metal or pair of metals whose spheres gain most s electrons in r²SCAN. Beside an H, those must also match the metals that hold the electrons in our DFT code. If that leaves no O or no metal, the most changed one is added, which is that within 4 Å whose 1s level the defect moves most, up or down. In, Ga and Zn count as bonded to O within 2.65, 2.35 and 2.5 Å, and to H within 2.45, 2.2 and 2.25, and H to O within 1.3.", "film's_making": "The film is modelled by 8 cubic, periodic and stoichiometric cells of 180 atoms, with no surface and no hydrogen of their own. A learned potential cooled each from a melt, at 10 K/ps from 1,900 to 700 K, at no pressure. r²SCAN relaxed the cells to zero pressure, though a cube keeps a shear stress of about 1 GPa, and aged them: it put a vacancy (neutral, and +2) or a proton at each O, or a hydride beside each metal atom, relaxed, undid that and relaxed again, and kept any form that was over 0.04 eV lower with no O–O or metal–metal bond. A wider search can still find lower ones. A sputtered or ALD film isn't made so, and its structure may differ.", "known_errors": "Against PySCF's r²SCAN with all electrons in 11 small molecules, the gradients at In, Ga and Zn were on average 10 to 12% too small with the usual potentials, and 2 to 4% with semicore ones, which free the next s and p shells. With either they were about 4% too small at O, and 3% too large at H. In four cells of amorphous InGaZnO₄, semicore potentials raised In's by 10%, Ga's by 9% and Zn's by 4%. No value here is corrected for that. In five defects' cells with the usual potentials, a cutoff of 600 eV or four k-points moved an element's in r²SCAN by under 1% on average. No larger cell was tried, and no second code has repeated a film.", "lab_check": "Against seven measured couplings of Zn, Ga and O in crystalline oxides and hydroxides, r²SCAN's median miss was 20%, which misses our bar of 15%, LAK's 20% and HSE06's 18%. r²SCAN's were 20 to 26% too small at three Ga, 43% at the one Zn, and up to 17% too large at three O. With semicore potentials, which we tried afterwards, its median miss was 18%. We found none at In or H, or in a film.", "series": "Quadrupole couplings: single H atoms in oxygen vacancies in amorphous In–Ga oxide (In:Ga = 1:2)", "cell": {"name": "cell 6, site 135", "atoms_with_no_defect": "In24 Ga48 O108", "side_Å": 13.07, "film's_density_g/cm³": 5.82}, "charge": "−1", "hydrogen_is": "H on metal", "metals_about_the_vacant_site_in_the_perfect_film": "Ga3", "atoms_within_4_Å_of_the_defect_or_described_below,_by_their_numbers_in_this_cell,_xyz_in_Å": "the vacant site: 0.77 -0.32 0.78; H 179: 0.00 0.00 0.00; Ga 54: -1.29 0.70 0.45; Ga 31: 1.27 -0.68 2.22; In 5: 2.34 1.26 0.56; O 157: -0.25 -1.34 -1.78; O 108: -0.29 -1.88 2.17; O 171: -0.85 1.53 2.04; O 113: -2.61 -0.62 0.15; O 123: 0.81 2.60 -0.11; O 129: -1.86 1.88 -0.99; Ga 57: -1.92 -1.80 -1.13; Ga 69: 1.33 -2.21 -1.32; O 130: 1.31 -3.12 0.31; O 150: 2.79 -1.11 -1.17; Ga 50: -0.19 2.65 -1.59; O 98: 0.47 -0.07 3.94; O 105: 2.76 -1.53 3.01; Ga 27: -0.60 -3.41 1.19; O 119: 0.34 1.66 -3.05; O 142: 2.02 2.63 2.28; In 4: -0.18 -0.28 -3.66; O 121: -1.41 -3.48 -0.50; Ga 30: 4.30 -0.96 2.14; O 72: 4.42 0.76 1.42; In 13: -1.26 -1.29 3.93; O 95: 3.09 1.80 -1.50; In 16: 0.04 3.51 1.68; Ga 41: -0.52 1.71 3.86", "about_this_form": ["Its H is bonded as at charge +1, and metals nearby trap the two further electrons. Except in Ga-rich films with no In, such forms nearly always lie over their site's form at +1 in HSE06, even with the Fermi level at the conduction edge."], "nuclei": [{"nucleus": "²H of atom 179", "is": "an H on metal", "neighbours_(and_how_many_O_each_metal_has)": "Ga at 1.53 Å (3 O); nearest O at 2.24 and 2.69 Å", "C_Q_MHz": {"r²SCAN": 0.083, "LAK": 0.086, "HSE06": 0.083}, "η": {"r²SCAN": 0.06, "LAK": 0.06, "HSE06": 0.06}}, {"nucleus": "¹⁷O of atom 123", "is": "the most changed O within 4 Å", "neighbours_(and_how_many_O_each_metal_has)": "Ga at 1.78 Å (4 O), In at 2.14 Å (4 O), In at 2.16 Å (6 O)", "from_the_defect_Å": 2.72, "in_the_perfect_film": "Ga at 1.82 Å (4 O), In at 2.17 Å (5 O), Ga at 2.17 Å (5 O), In at 2.29 Å (6 O)", "moved_from_there_Å": 0.4, "in_the_perfect_film_in_r²SCAN": {"C_Q_MHz": -2.4, "η": 0.68}, "C_Q_MHz": {"r²SCAN": 4.31, "LAK": 4.02, "HSE06": 4.45}, "η": {"r²SCAN": 0.83, "LAK": 0.87, "HSE06": 0.82}}, {"nucleus": "⁷¹Ga of atom 54", "is": "the nearest metal to an H on metal", "neighbours": "O at 1.84, 1.90 and 1.94 Å; H at 1.53 Å; nearest metal Ga at 3.02 Å", "from_the_defect_Å": 1.53, "in_the_perfect_film": "O at 1.84, 1.94, 1.97, 1.98 and 2.17 Å; nearest metal Ga at 2.92 Å", "moved_from_there_Å": 0.46, "in_the_perfect_film_in_r²SCAN": {"C_Q_MHz": -12.2, "η": 0.55}, "C_Q_MHz": {"r²SCAN": 26.0, "LAK": 26.1, "HSE06": 26.5}, "η": {"r²SCAN": 0.64, "LAK": 0.64, "HSE06": 0.64}}, {"nucleus": "⁷¹Ga of atom 31", "is": "a metal with a share of the trapped electrons", "neighbours": "O at 1.88, 1.96 and 2.00 Å; nearest metal In at 2.77 Å", "from_the_defect_Å": 1.57, "in_the_perfect_film": "O at 1.80, 1.85, 1.86 and 1.90 Å; nearest metal In at 2.97 Å", "moved_from_there_Å": 0.53, "s_electrons_gained_in_r²SCAN": 0.12, "in_the_perfect_film_in_r²SCAN": {"C_Q_MHz": 22.0, "η": 0.85}, "C_Q_MHz": {"r²SCAN": 23.8, "LAK": 24.8, "HSE06": 24.5}, "η": {"r²SCAN": 0.62, "LAK": 0.73, "HSE06": 0.64}}, {"nucleus": "¹¹⁵In of atom 5", "is": "a metal with a share of the trapped electrons", "neighbours": "O at 2.14, 2.23, 2.25 and 2.30 Å; nearest metal Ga at 2.77 Å", "from_the_defect_Å": 2.23, "in_the_perfect_film": "O at 2.11, 2.12, 2.17, 2.21 and 2.31 Å; nearest metal Ga at 3.06 Å", "moved_from_there_Å": 0.84, "s_electrons_gained_in_r²SCAN": 0.09, "in_the_perfect_film_in_r²SCAN": {"C_Q_MHz": 336, "η": 0.73}, "C_Q_MHz": {"r²SCAN": -211, "LAK": -217, "HSE06": -226}, "η": {"r²SCAN": 0.62, "LAK": 0.57, "HSE06": 0.59}}], "other_atoms_within_4_Å": {"columns": "the atom (and its neighbours), its distance from the defect in Å, C_Q in MHz in the perfect film in r²SCAN, the same here in r²SCAN, LAK and HSE06, and η here in r²SCAN", "rows": ["O 157 (InGa2) 2.24 5.02 6.46 6.20 6.62 0.60", "O 108 (InGa2) 2.34 4.74 5.06 4.62 5.34 0.41", "O 171 (InGa2) 2.69 -5.41 -5.60 -5.44 -5.75 0.92", "O 113 (Ga3) 2.69 5.43 5.22 4.86 5.45 0.55", "O 129 (Ga3) 2.82 5.10 5.01 4.81 5.11 0.56", "Ga 57 (4 O) 2.87 17.0 -14.8 -14.8 -15.4 0.99", "Ga 69 (4 O) 2.88 19.5 14.7 14.8 15.4 0.69", "O 130 (Ga3) 2.89 -4.84 5.25 4.97 5.42 0.74", "O 150 (In2Ga) 2.92 -4.05 -3.88 -3.73 -4.02 0.65", "Ga 50 (4 O) 3.09 22.2 21.4 21.8 22.1 0.77", "O 98 (In2Ga2) 3.18 -1.79 1.70 1.57 1.81 0.77", "O 105 (InGa2) 3.22 4.99 4.18 3.88 4.34 0.08", "Ga 27 (5 O) 3.41 16.0 17.3 17.8 17.8 0.70", "O 119 (InGa2) 3.49 5.19 5.23 4.86 5.46 0.30", "O 142 (In3) 3.53 5.79 5.34 4.99 5.61 0.93", "In 4 (6 O) 3.68 104 75 74 79 0.95", "O 121 (Ga3) 3.78 5.93 5.85 5.51 6.02 0.34", "Ga 30 (4 O) 3.84 -16.4 17.7 17.6 18.1 0.65", "O 72 (InGa2) 3.85 6.24 5.45 5.05 5.69 0.56", "In 13 (5 O) 3.87 -299 311 308 327 0.93", "O 95 (In2Ga) 3.88 5.46 5.95 5.54 6.19 0.17", "In 16 (6 O) 3.90 -201 -143 -142 -149 0.55", "Ga 41 (5 O) 3.90 12.6 13.7 13.7 14.1 0.78"]}, "run_times": ["r²SCAN ground state, with core levels and field gradients, in VASP, 2 runs (180 atoms): 707 to 742 s each on 16 vCPUs (Intel Xeon).", "LAK ground state, with core levels and field gradients, in VASP (180 atoms): 1,184 s on 16 vCPUs (Intel Xeon).", "HSE06 ground state, with core levels and field gradients, in VASP (180 atoms): 2,663 s on 16 vCPUs (AMD EPYC)."]}